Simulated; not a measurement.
{"formula": "Sr3N2", "space_group": "C2/m", "property": "band gap", "method": {"name": "HSE06, without phonons or spin–orbit coupling, but for the values that name the coupling", "program": "dft", "known_error": "In our tests on 150 semiconductors to which it gave 1 to 4 eV, HSE06 missed the measured gap by 0.3 eV on average, and was up to about 1 eV too narrow in ionic ones."}, "notes": ["Coordinates of k are in the reciprocal axes of the conventional cell."], "structure": {"cell": {"a": 15.897, "b": 4.059, "c": 10.064, "beta": 100.67}, "sites": [["Sr", "2a", 0, 0, 0], ["Sr", "4i", 0.0273, 0, 0.658], ["Sr", "4i", 0.2913, 0, 0.3815], ["Sr", "4i", 0.3277, 0, 0.0385], ["Sr", "4i", 0.3717, 0, 0.7262], ["N", "4i", 0.1419, 0, 0.4881], ["N", "4i", 0.1802, 0, 0.128], ["N", "4i", 0.4704, 0, 0.1899]], "relaxed_in": "r²SCAN", "starting_structure": "a guess, made by putting other elements into another crystal's structure, and relaxing or resizing it with learned potentials"}, "values": {"band_gap_eV": 1.59, "gap_type": "indirect", "valence_top_at": "zone-boundary point k = (1, 0, 0)", "conduction_bottom_at": "Γ", "least_direct_gap_eV": 1.71, "least_direct_gap_at": "Γ", "band_gap_with_spin_orbit_eV": 1.59}, "ground_state": {"method": "r²SCAN", "program": "dft", "energy_above_hull_meV_per_atom": 56, "band_gap_eV": 1.14, "magnetic_order": "none"}, "notes_on_the_results": {"notes": ["Spin–orbit coupling doesn't change the gap in r²SCAN on this structure, and so is taken not to change HSE06's.", "The remaining notes are on the crystal's structure and ground state.", "Another structure of this formula, one from the Materials Project in space group Ia-3, lies 35 meV per atom below the crystal."]}, "run_times": {"this_property": ["HSE06 single point with band energies (15 atoms, 60 k-points, bands at 4 k-points): 77 s on 16 vCPUs (Intel Xeon).", "r²SCAN+SOC single point with band energies (15 atoms, 36 k-points, with a search for the band edges over many further k-points): 28 s on 16 vCPUs (Intel Xeon).", "Together these used 28 vCPU-minutes.", "Of these, the runs added for a study of the band edges with spin–orbit coupling (methods run: r²SCAN+SOC) used 7.5 vCPU-minutes.", "A calculation may also rest on runs that weren't added for it."]}}